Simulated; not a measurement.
{"formula": "YFe2Si2", "space_group": "I4/mmm", "property": "vacancy", "of": {"defect": "Si vacancy", "charge": 0}, "method": {"name": "r²SCAN supercell, relaxed in a fixed cell", "program": "dft", "known_error": "In 25 pure metals the vacancy's energy was 0.3 eV from the measured one on average and up to 1.1 eV off; no alloy or metallic compound was checked, and of magnetic compounds only two oxides, whose O vacancies were 0.3 and 0.9 eV too high."}, "notes": ["It is in a ferromagnetic supercell of 60 atoms that repeats every 10.5 Å.", "In the compound the chemical potential of Si is at most its element's, and wherever it is lower, the vacancy costs less by as much.", "The remaining notes are on the crystal's structure and ground state.", "r²SCAN can give a metal moments that are too large, or that the real one lacks, and can choose the wrong order."], "caution": "The crystal's structure or ground state is in some doubt; see the notes after the results.", "structure": {"cell": {"a": 3.863, "c": 10.454}, "sites": [["Y", "2a", 0, 0, 0], ["Fe", "4d", 0, 0.5, 0.25], ["Si", "4e", 0, 0, 0.3857]], "relaxed_in": "r²SCAN", "starting_structure": "a calculated one from the Materials Project"}, "values": {"formation_energy_with_its_atom_put_in_its_element_eV": 3.07, "the_same_with_no_atom_moved_eV": 3.16, "element_as": "Si (space group Fd-3m)", "change_of_net_moment_muB": 0.9}, "ground_state": {"method": "r²SCAN", "program": "dft", "energy_above_hull_meV_per_atom": 0, "magnetic_order": "ferromagnetic"}, "notes_on_the_results": {"notes": ["Relaxing moves the nearest atoms: 1 Si by 0.05 Å outwards; 4 Fe by 0.07 Å inwards.", "A learned potential (PET-OMat) gave DFT its first guess, and found no other low minimum by pushing the atoms around this vacancy.", "The remaining notes are on the crystal's structure and ground state.", "Learned potentials relaxed some other structures of this formula and put them higher, and DFT didn't calculate them, so one may still be lower."]}, "run_times": {"this_property": ["The learned potential PET-OMat, relaxations of a supercell with a vacancy (59 atoms, 1 defect position): 34 s on 16 vCPUs (AMD EPYC).", "r²SCAN relaxation in a fixed cell, 2 runs (16 k-points, spin-polarised): 56 s (60 atoms, 4 steps) and 66 s (59 atoms, 5 steps) on 16 vCPUs (AMD EPYC).", "r²SCAN single point, 3 runs (spin-polarised): from 40 s (59 atoms, 16 k-points) to 4.0 min (59 atoms, 180 k-points) on 16 vCPUs (AMD EPYC), summing to 5.3 min.", "r²SCAN single point (5 atoms, 192 k-points, spin-polarised): 6 s on 4 vCPUs (AMD EPYC).", "Together these used 2.1 vCPU-hours.", "Its runs, timed or not, include those on the perfect crystal, but not any shared ones behind its element's energy."]}}